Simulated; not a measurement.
{"series": "β-hydride elimination, as the reaction changes (crystal: Si; face: (001)-2×1; cover of the other sites: H; site: the two atoms of one dimer; other atom's group: H; top layers: with its top layer of Ge)", "what_changes": "the reaction", "about": "These values are gathered from the members' own records, and the series may have further members that aren't given here. A pair of members is compared in the methods that have both. The methods disagree on it if two put it in opposite orders, each by more than any stated margin, and it's otherwise too close to tell if one is within that margin. Signs are counted likewise. A percentage is null where the mean size is within the margin. Agreement between methods doesn't show that they're right.", "quantities": [{"quantity": "the barrier from the lowest earlier minimum on the surface to the saddle, in eV", "methods_and_checks": [{"for": ["B(C₂H₅)₂* → BH(C₂H₅)* + C₂H₄(g), at the two atoms of one dimer (Ge–B(C₂H₅)₂ and Ge–H)", "Ga(C₂H₅)₂* → GaH(C₂H₅)* + C₂H₄(g), at the two atoms of one dimer (Ge–Ga(C₂H₅)₂ and Ge–H)", "GeH₂C₄H₉* → GeH₃* + CH₂C(CH₃)₂(g), at the two atoms of one dimer (Ge–GeH₂C₄H₉ and Ge–H)"], "about": "Plane-wave PAW DFT on slabs in VASP 6.6.1, with no zero-point terms. A learned potential proposed the structures, r²SCAN+rVV10 converged them, and any other method is a single point on those. Too few measurements were found to check this sort of step. Against 2 barriers to ethylene's leaving from ethyl groups on Si(001), with and without Ge, with zero-point terms added and the lowest of our mechanisms for each, r²SCAN+rVV10 was off by 0.06 eV on average (3% of their mean size), and too high in 1. On the same structures the error was 0.17 eV (9%) in HSE06-D3(BJ), 0.16 eV (8%) in rev-vdW-DF2, 0.59 eV (31%) in RPBE. Both references rest on desorption peaks with an assumed prefactor, and are uncertain by about 15%. These checks, and any counts of repeated searches, are from calculations in our DFT code, another code. On our DFT code's structures for 81 cases, VASP's barriers and energies differed from that code's by a mean 0.016 eV in r²SCAN+rVV10 (1.4% of their mean size), by 0.009 eV or less in HSE06-D3(BJ) and RPBE (under 1%), and by 0.031 eV in rev-vdW-DF2 (3%). In the 38 quickest of 64 cases that were repeated whole, r²SCAN+rVV10's values differed by a median 0.013 eV (1%). But three of those searches ended with another path or site, and had values up to fourfold, or 1.5 eV, apart. RPBE has no dispersion term, so can put a state that dispersion binds, as it does a large adsorbed molecule, far too high. The methods' agreement is therefore also counted without it. A value “on a cluster” is a hybrid's on the slab, corrected to the named method on a cluster that is cut from it, and so isn't independent of that hybrid's."}, {"for": ["CH(CH₃)₂* → H* + C₃H₆(g), at the two atoms of one dimer (Ge–CH(CH₃)₂ and Ge–H)", "CH₂CH(CH₃)₂* → H* + CH₂C(CH₃)₂(g), at the two atoms of one dimer (Ge–CH₂CH(CH₃)₂ and Ge–H)", "C₃H₇* → H* + C₃H₆(g), at the two atoms of one dimer (Ge–C₃H₇ and Ge–H)"], "about": "Plane-wave PAW DFT on slabs in VASP 6.6.1, with no zero-point terms. A learned potential proposed the structures, r²SCAN+rVV10 converged them, and any other method is a single point on those. Too few measurements were found to check this sort of step. Against 2 barriers to ethylene's leaving from ethyl groups on Si(001), with and without Ge, with zero-point terms added and the lowest of our mechanisms for each, r²SCAN+rVV10 was off by 0.06 eV on average (3% of their mean size), and too high in 1. On the same structures the error was 0.17 eV (9%) in HSE06-D3(BJ), 0.16 eV (8%) in rev-vdW-DF2, 0.59 eV (31%) in RPBE. Both references rest on desorption peaks with an assumed prefactor, and are uncertain by about 15%. These checks, and any counts of repeated searches, are from calculations in our DFT code, another code. On our DFT code's structures for 81 cases, VASP's barriers and energies differed from that code's by a mean 0.016 eV in r²SCAN+rVV10 (1.4% of their mean size), by 0.009 eV or less in HSE06-D3(BJ) and RPBE (under 1%), and by 0.031 eV in rev-vdW-DF2 (3%). In the 38 quickest of 64 cases that were repeated whole, r²SCAN+rVV10's values differed by a median 0.013 eV (1%). But three of those searches ended with another path or site, and had values up to fourfold, or 1.5 eV, apart. RPBE has no dispersion term, so can put a state that dispersion binds, as it does a large adsorbed molecule, far too high. The methods' agreement is therefore also counted without it."}], "members": [{"member": "B(C₂H₅)₂* → BH(C₂H₅)* + C₂H₄(g), at the two atoms of one dimer (Ge–B(C₂H₅)₂ and Ge–H)", "note": "The path rises with no saddle."}, {"member": "CH(CH₃)₂* → H* + C₃H₆(g), at the two atoms of one dimer (Ge–CH(CH₃)₂ and Ge–H)", "note": "No path was found."}, {"member": "CH₂CH(CH₃)₂* → H* + CH₂C(CH₃)₂(g), at the two atoms of one dimer (Ge–CH₂CH(CH₃)₂ and Ge–H)", "note": "No path was found."}, {"member": "C₃H₇* → H* + C₃H₆(g), at the two atoms of one dimer (Ge–C₃H₇ and Ge–H)", "note": "No path was found."}, {"member": "Ga(C₂H₅)₂* → GaH(C₂H₅)* + C₂H₄(g), at the two atoms of one dimer (Ge–Ga(C₂H₅)₂ and Ge–H)", "r²SCAN+rVV10": 1.3, "CCSD(T) on a cluster": 1.48, "HSE06-D3(BJ)": 1.45, "rev-vdW-DF2": 1.27, "RPBE": 1.36, "ωB97M-V on a cluster": 1.5}, {"member": "GeH₂C₄H₉* → GeH₃* + CH₂C(CH₃)₂(g), at the two atoms of one dimer (Ge–GeH₂C₄H₉ and Ge–H)", "r²SCAN+rVV10": 3.28, "CCSD(T) on a cluster": 3.7, "HSE06-D3(BJ)": 3.41, "rev-vdW-DF2": 3.13, "RPBE": 3.29, "ωB97M-V on a cluster": 3.59}], "agreement": {"margin": 0.03, "all methods but CCSD(T) on a cluster and RPBE and ωB97M-V on a cluster": {"on_each_member's_sign": {"agree": 2, "disagree": 0}, "on_each_pair's_order": {"agree": 1, "disagree": 0}}, "all methods": {"on_each_member's_sign": {"agree": 2, "disagree": 0}, "on_each_pair's_order": {"agree": 1, "disagree": 0}}, "HSE06-D3(BJ) against r²SCAN+rVV10": {"on_each_member's_sign": {"agree": 2, "disagree": 0}, "on_each_pair's_order": {"agree": 1, "disagree": 0}, "mean_difference": 0.14, "mean_absolute_difference_as_percent_of_the_mean_size": 6.1, "mean_absolute_difference_in_changes_between_members_as_percent_of_their_mean_size": 1.0}, "rev-vdW-DF2 against r²SCAN+rVV10": {"on_each_member's_sign": {"agree": 2, "disagree": 0}, "on_each_pair's_order": {"agree": 1, "disagree": 0}, "mean_difference": -0.09, "mean_absolute_difference_as_percent_of_the_mean_size": 3.9, "mean_absolute_difference_in_changes_between_members_as_percent_of_their_mean_size": 6.1}, "CCSD(T) on a cluster against r²SCAN+rVV10": {"on_each_member's_sign": {"agree": 2, "disagree": 0}, "on_each_pair's_order": {"agree": 1, "disagree": 0}, "mean_difference": 0.3, "mean_absolute_difference_as_percent_of_the_mean_size": 13.1, "mean_absolute_difference_in_changes_between_members_as_percent_of_their_mean_size": 12.1}, "RPBE against r²SCAN+rVV10": {"on_each_member's_sign": {"agree": 2, "disagree": 0}, "on_each_pair's_order": {"agree": 1, "disagree": 0}, "mean_difference": 0.035, "mean_absolute_difference_as_percent_of_the_mean_size": 1.5, "mean_absolute_difference_in_changes_between_members_as_percent_of_their_mean_size": 2.5}, "ωB97M-V on a cluster against r²SCAN+rVV10": {"on_each_member's_sign": {"agree": 2, "disagree": 0}, "on_each_pair's_order": {"agree": 1, "disagree": 0}, "mean_difference": 0.255, "mean_absolute_difference_as_percent_of_the_mean_size": 11.1, "mean_absolute_difference_in_changes_between_members_as_percent_of_their_mean_size": 5.6}}}, {"quantity": "the largest rise on the whole way from the reactants to the products, any desorption included, in eV", "methods_and_checks": [{"for": ["B(C₂H₅)₂* → BH(C₂H₅)* + C₂H₄(g), at the two atoms of one dimer (Ge–B(C₂H₅)₂ and Ge–H)", "Ga(C₂H₅)₂* → GaH(C₂H₅)* + C₂H₄(g), at the two atoms of one dimer (Ge–Ga(C₂H₅)₂ and Ge–H)", "GeH₂C₄H₉* → GeH₃* + CH₂C(CH₃)₂(g), at the two atoms of one dimer (Ge–GeH₂C₄H₉ and Ge–H)"], "about": "Plane-wave PAW DFT on slabs in VASP 6.6.1, with no zero-point terms. A learned potential proposed the structures, r²SCAN+rVV10 converged them, and any other method is a single point on those. Too few measurements were found to check this sort of step. Against 2 barriers to ethylene's leaving from ethyl groups on Si(001), with and without Ge, with zero-point terms added and the lowest of our mechanisms for each, r²SCAN+rVV10 was off by 0.06 eV on average (3% of their mean size), and too high in 1. On the same structures the error was 0.17 eV (9%) in HSE06-D3(BJ), 0.16 eV (8%) in rev-vdW-DF2, 0.59 eV (31%) in RPBE. Both references rest on desorption peaks with an assumed prefactor, and are uncertain by about 15%. These checks, and any counts of repeated searches, are from calculations in our DFT code, another code. On our DFT code's structures for 81 cases, VASP's barriers and energies differed from that code's by a mean 0.016 eV in r²SCAN+rVV10 (1.4% of their mean size), by 0.009 eV or less in HSE06-D3(BJ) and RPBE (under 1%), and by 0.031 eV in rev-vdW-DF2 (3%). In the 38 quickest of 64 cases that were repeated whole, r²SCAN+rVV10's values differed by a median 0.013 eV (1%). But three of those searches ended with another path or site, and had values up to fourfold, or 1.5 eV, apart. RPBE has no dispersion term, so can put a state that dispersion binds, as it does a large adsorbed molecule, far too high. The methods' agreement is therefore also counted without it. A value “on a cluster” is a hybrid's on the slab, corrected to the named method on a cluster that is cut from it, and so isn't independent of that hybrid's."}, {"for": ["CH(CH₃)₂* → H* + C₃H₆(g), at the two atoms of one dimer (Ge–CH(CH₃)₂ and Ge–H)", "CH₂CH(CH₃)₂* → H* + CH₂C(CH₃)₂(g), at the two atoms of one dimer (Ge–CH₂CH(CH₃)₂ and Ge–H)", "C₃H₇* → H* + C₃H₆(g), at the two atoms of one dimer (Ge–C₃H₇ and Ge–H)"], "about": "Plane-wave PAW DFT on slabs in VASP 6.6.1, with no zero-point terms. A learned potential proposed the structures, r²SCAN+rVV10 converged them, and any other method is a single point on those. Too few measurements were found to check this sort of step. Against 2 barriers to ethylene's leaving from ethyl groups on Si(001), with and without Ge, with zero-point terms added and the lowest of our mechanisms for each, r²SCAN+rVV10 was off by 0.06 eV on average (3% of their mean size), and too high in 1. On the same structures the error was 0.17 eV (9%) in HSE06-D3(BJ), 0.16 eV (8%) in rev-vdW-DF2, 0.59 eV (31%) in RPBE. Both references rest on desorption peaks with an assumed prefactor, and are uncertain by about 15%. These checks, and any counts of repeated searches, are from calculations in our DFT code, another code. On our DFT code's structures for 81 cases, VASP's barriers and energies differed from that code's by a mean 0.016 eV in r²SCAN+rVV10 (1.4% of their mean size), by 0.009 eV or less in HSE06-D3(BJ) and RPBE (under 1%), and by 0.031 eV in rev-vdW-DF2 (3%). In the 38 quickest of 64 cases that were repeated whole, r²SCAN+rVV10's values differed by a median 0.013 eV (1%). But three of those searches ended with another path or site, and had values up to fourfold, or 1.5 eV, apart. RPBE has no dispersion term, so can put a state that dispersion binds, as it does a large adsorbed molecule, far too high. The methods' agreement is therefore also counted without it."}], "members": [{"member": "B(C₂H₅)₂* → BH(C₂H₅)* + C₂H₄(g), at the two atoms of one dimer (Ge–B(C₂H₅)₂ and Ge–H)", "note": "No saddle was found.", "r²SCAN+rVV10": 1.73, "CCSD(T) on a cluster": 1.6, "HSE06-D3(BJ)": 1.79, "rev-vdW-DF2": 1.6, "RPBE": 1.14, "ωB97M-V on a cluster": 1.66}, {"member": "CH(CH₃)₂* → H* + C₃H₆(g), at the two atoms of one dimer (Ge–CH(CH₃)₂ and Ge–H)", "note": "No path was found."}, {"member": "CH₂CH(CH₃)₂* → H* + CH₂C(CH₃)₂(g), at the two atoms of one dimer (Ge–CH₂CH(CH₃)₂ and Ge–H)", "note": "No path was found."}, {"member": "C₃H₇* → H* + C₃H₆(g), at the two atoms of one dimer (Ge–C₃H₇ and Ge–H)", "note": "No path was found."}, {"member": "Ga(C₂H₅)₂* → GaH(C₂H₅)* + C₂H₄(g), at the two atoms of one dimer (Ge–Ga(C₂H₅)₂ and Ge–H)", "r²SCAN+rVV10": 1.48, "CCSD(T) on a cluster": 1.48, "HSE06-D3(BJ)": 1.55, "rev-vdW-DF2": 1.35, "RPBE": 1.36, "ωB97M-V on a cluster": 1.5}, {"member": "GeH₂C₄H₉* → GeH₃* + CH₂C(CH₃)₂(g), at the two atoms of one dimer (Ge–GeH₂C₄H₉ and Ge–H)", "r²SCAN+rVV10": 3.28, "CCSD(T) on a cluster": 3.7, "HSE06-D3(BJ)": 3.41, "rev-vdW-DF2": 3.13, "RPBE": 3.29, "ωB97M-V on a cluster": 3.59}], "agreement": {"margin": 0.03, "all methods but CCSD(T) on a cluster and RPBE and ωB97M-V on a cluster": {"on_each_member's_sign": {"agree": 3, "disagree": 0}, "on_each_pair's_order": {"agree": 3, "disagree": 0}}, "all methods": {"on_each_member's_sign": {"agree": 3, "disagree": 0}, "on_each_pair's_order": {"agree": 2, "disagree": 1}}, "HSE06-D3(BJ) against r²SCAN+rVV10": {"on_each_member's_sign": {"agree": 3, "disagree": 0}, "on_each_pair's_order": {"agree": 3, "disagree": 0}, "mean_difference": 0.0867, "mean_absolute_difference_as_percent_of_the_mean_size": 4.0, "mean_absolute_difference_in_changes_between_members_as_percent_of_their_mean_size": 3.9}, "rev-vdW-DF2 against r²SCAN+rVV10": {"on_each_member's_sign": {"agree": 3, "disagree": 0}, "on_each_pair's_order": {"agree": 3, "disagree": 0}, "mean_difference": -0.137, "mean_absolute_difference_as_percent_of_the_mean_size": 6.3, "mean_absolute_difference_in_changes_between_members_as_percent_of_their_mean_size": 1.1}, "CCSD(T) on a cluster against r²SCAN+rVV10": {"on_each_member's_sign": {"agree": 3, "disagree": 0}, "on_each_pair's_order": {"agree": 3, "disagree": 0}, "mean_difference": 0.0967, "mean_absolute_difference_as_percent_of_the_mean_size": 8.5, "mean_absolute_difference_in_changes_between_members_as_percent_of_their_mean_size": 30.6}, "RPBE against r²SCAN+rVV10": {"on_each_member's_sign": {"agree": 3, "disagree": 0}, "on_each_pair's_order": {"agree": 2, "disagree": 1}, "mean_difference": -0.233, "mean_absolute_difference_as_percent_of_the_mean_size": 11.1, "mean_absolute_difference_in_changes_between_members_as_percent_of_their_mean_size": 33.3}, "ωB97M-V on a cluster against r²SCAN+rVV10": {"on_each_member's_sign": {"agree": 3, "disagree": 0}, "on_each_pair's_order": {"agree": 3, "disagree": 0}, "mean_difference": 0.0867, "mean_absolute_difference_as_percent_of_the_mean_size": 6.2, "mean_absolute_difference_in_changes_between_members_as_percent_of_their_mean_size": 21.1}}}, {"quantity": "the reaction energy, in eV", "methods_and_checks": [{"for": ["B(C₂H₅)₂* → BH(C₂H₅)* + C₂H₄(g), at the two atoms of one dimer (Ge–B(C₂H₅)₂ and Ge–H)", "Ga(C₂H₅)₂* → GaH(C₂H₅)* + C₂H₄(g), at the two atoms of one dimer (Ge–Ga(C₂H₅)₂ and Ge–H)", "GeH₂C₄H₉* → GeH₃* + CH₂C(CH₃)₂(g), at the two atoms of one dimer (Ge–GeH₂C₄H₉ and Ge–H)"], "about": "Plane-wave PAW DFT on slabs in VASP 6.6.1, with no zero-point terms. A learned potential proposed the structures, r²SCAN+rVV10 converged them, and any other method is a single point on those. Too few measurements were found to check this sort of step. Against 2 barriers to ethylene's leaving from ethyl groups on Si(001), with and without Ge, with zero-point terms added and the lowest of our mechanisms for each, r²SCAN+rVV10 was off by 0.06 eV on average (3% of their mean size), and too high in 1. On the same structures the error was 0.17 eV (9%) in HSE06-D3(BJ), 0.16 eV (8%) in rev-vdW-DF2, 0.59 eV (31%) in RPBE. Both references rest on desorption peaks with an assumed prefactor, and are uncertain by about 15%. These checks, and any counts of repeated searches, are from calculations in our DFT code, another code. On our DFT code's structures for 81 cases, VASP's barriers and energies differed from that code's by a mean 0.016 eV in r²SCAN+rVV10 (1.4% of their mean size), by 0.009 eV or less in HSE06-D3(BJ) and RPBE (under 1%), and by 0.031 eV in rev-vdW-DF2 (3%). In the 38 quickest of 64 cases that were repeated whole, r²SCAN+rVV10's values differed by a median 0.013 eV (1%). But three of those searches ended with another path or site, and had values up to fourfold, or 1.5 eV, apart. RPBE has no dispersion term, so can put a state that dispersion binds, as it does a large adsorbed molecule, far too high. The methods' agreement is therefore also counted without it. A value “on a cluster” is a hybrid's on the slab, corrected to the named method on a cluster that is cut from it, and so isn't independent of that hybrid's."}, {"for": ["CH(CH₃)₂* → H* + C₃H₆(g), at the two atoms of one dimer (Ge–CH(CH₃)₂ and Ge–H)", "CH₂CH(CH₃)₂* → H* + CH₂C(CH₃)₂(g), at the two atoms of one dimer (Ge–CH₂CH(CH₃)₂ and Ge–H)", "C₃H₇* → H* + C₃H₆(g), at the two atoms of one dimer (Ge–C₃H₇ and Ge–H)"], "about": "Plane-wave PAW DFT on slabs in VASP 6.6.1, with no zero-point terms. A learned potential proposed the structures, r²SCAN+rVV10 converged them, and any other method is a single point on those. Too few measurements were found to check this sort of step. Against 2 barriers to ethylene's leaving from ethyl groups on Si(001), with and without Ge, with zero-point terms added and the lowest of our mechanisms for each, r²SCAN+rVV10 was off by 0.06 eV on average (3% of their mean size), and too high in 1. On the same structures the error was 0.17 eV (9%) in HSE06-D3(BJ), 0.16 eV (8%) in rev-vdW-DF2, 0.59 eV (31%) in RPBE. Both references rest on desorption peaks with an assumed prefactor, and are uncertain by about 15%. These checks, and any counts of repeated searches, are from calculations in our DFT code, another code. On our DFT code's structures for 81 cases, VASP's barriers and energies differed from that code's by a mean 0.016 eV in r²SCAN+rVV10 (1.4% of their mean size), by 0.009 eV or less in HSE06-D3(BJ) and RPBE (under 1%), and by 0.031 eV in rev-vdW-DF2 (3%). In the 38 quickest of 64 cases that were repeated whole, r²SCAN+rVV10's values differed by a median 0.013 eV (1%). But three of those searches ended with another path or site, and had values up to fourfold, or 1.5 eV, apart. RPBE has no dispersion term, so can put a state that dispersion binds, as it does a large adsorbed molecule, far too high. The methods' agreement is therefore also counted without it."}], "members": [{"member": "B(C₂H₅)₂* → BH(C₂H₅)* + C₂H₄(g), at the two atoms of one dimer (Ge–B(C₂H₅)₂ and Ge–H)", "r²SCAN+rVV10": 1.73, "CCSD(T) on a cluster": 1.6, "HSE06-D3(BJ)": 1.79, "rev-vdW-DF2": 1.6, "RPBE": 1.14, "ωB97M-V on a cluster": 1.66}, {"member": "CH(CH₃)₂* → H* + C₃H₆(g), at the two atoms of one dimer (Ge–CH(CH₃)₂ and Ge–H)", "r²SCAN+rVV10": 1.44, "HSE06-D3(BJ)": 1.54, "rev-vdW-DF2": 1.32, "RPBE": 0.63}, {"member": "CH₂CH(CH₃)₂* → H* + CH₂C(CH₃)₂(g), at the two atoms of one dimer (Ge–CH₂CH(CH₃)₂ and Ge–H)", "r²SCAN+rVV10": 1.37, "HSE06-D3(BJ)": 1.48, "rev-vdW-DF2": 1.26, "RPBE": 0.46}, {"member": "C₃H₇* → H* + C₃H₆(g), at the two atoms of one dimer (Ge–C₃H₇ and Ge–H)", "r²SCAN+rVV10": 1.4, "HSE06-D3(BJ)": 1.51, "rev-vdW-DF2": 1.3, "RPBE": 0.85}, {"member": "Ga(C₂H₅)₂* → GaH(C₂H₅)* + C₂H₄(g), at the two atoms of one dimer (Ge–Ga(C₂H₅)₂ and Ge–H)", "r²SCAN+rVV10": 1.48, "CCSD(T) on a cluster": 1.38, "HSE06-D3(BJ)": 1.55, "rev-vdW-DF2": 1.35, "RPBE": 0.96, "ωB97M-V on a cluster": 1.4}, {"member": "GeH₂C₄H₉* → GeH₃* + CH₂C(CH₃)₂(g), at the two atoms of one dimer (Ge–GeH₂C₄H₉ and Ge–H)", "r²SCAN+rVV10": 1.24, "CCSD(T) on a cluster": 1.22, "HSE06-D3(BJ)": 1.3, "rev-vdW-DF2": 1.13, "RPBE": 0.74, "ωB97M-V on a cluster": 1.22}], "agreement": {"margin": 0.03, "all methods but CCSD(T) on a cluster and RPBE and ωB97M-V on a cluster": {"on_each_member's_sign": {"agree": 6, "disagree": 0}, "on_each_pair's_order": {"agree": 12, "disagree": 0, "too_close_to_tell": 3}}, "all methods": {"on_each_member's_sign": {"agree": 6, "disagree": 0}, "on_each_pair's_order": {"agree": 10, "disagree": 3, "too_close_to_tell": 2}}, "HSE06-D3(BJ) against r²SCAN+rVV10": {"on_each_member's_sign": {"agree": 6, "disagree": 0}, "on_each_pair's_order": {"agree": 12, "disagree": 0, "too_close_to_tell": 3}, "mean_difference": 0.085, "mean_absolute_difference_as_percent_of_the_mean_size": 5.9, "mean_absolute_difference_in_changes_between_members_as_percent_of_their_mean_size": 15.2}, "rev-vdW-DF2 against r²SCAN+rVV10": {"on_each_member's_sign": {"agree": 6, "disagree": 0}, "on_each_pair's_order": {"agree": 12, "disagree": 0, "too_close_to_tell": 3}, "mean_difference": -0.117, "mean_absolute_difference_as_percent_of_the_mean_size": 8.1, "mean_absolute_difference_in_changes_between_members_as_percent_of_their_mean_size": 7.8}, "RPBE against r²SCAN+rVV10": {"on_each_member's_sign": {"agree": 6, "disagree": 0}, "on_each_pair's_order": {"agree": 11, "disagree": 3, "too_close_to_tell": 1}, "mean_difference": -0.647, "mean_absolute_difference_as_percent_of_the_mean_size": 44.8, "mean_absolute_difference_in_changes_between_members_as_percent_of_their_mean_size": 105.0}, "CCSD(T) on a cluster against r²SCAN+rVV10": {"on_each_member's_sign": {"agree": 3, "disagree": 0}, "on_each_pair's_order": {"agree": 3, "disagree": 0}, "mean_difference": -0.0833, "mean_absolute_difference_as_percent_of_the_mean_size": 5.6, "mean_absolute_difference_in_changes_between_members_as_percent_of_their_mean_size": 22.4}, "ωB97M-V on a cluster against r²SCAN+rVV10": {"on_each_member's_sign": {"agree": 3, "disagree": 0}, "on_each_pair's_order": {"agree": 3, "disagree": 0}, "mean_difference": -0.0567, "mean_absolute_difference_as_percent_of_the_mean_size": 3.8, "mean_absolute_difference_in_changes_between_members_as_percent_of_their_mean_size": 12.2}}}]}